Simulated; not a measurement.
{"series": "Capture at the levels of B_Ga–v_N in wurtzite GaN", "what_changes": "the charge", "about": "These values are gathered from the members' own records, and the series may have further members that aren't given here. A pair of members is compared in the methods that have both. The methods disagree on it if two put it in opposite orders, each by more than any stated margin, and it's otherwise too close to tell if one is within that margin. Signs are counted likewise. A percentage is null where the mean size is within the margin. Agreement between methods doesn't show that they're right.", "quantities": [{"quantity": "the level above the valence band, in eV", "methods_and_checks": ["DFT, in supercells of 120 to 224 sites, with the screened hybrid HSE06, r²SCAN with 1/ε∞ of exact exchange (DD-r²SCAN), the middle-range hybrid HISS and plain r²SCAN. Each has its own band edges and its own curves, along the line between the two charges' minima. A small v is a vacancy. HSE06's levels passed their lab check, missing 55 measured ones, mostly in Si, Ge and GaN, by 0.13 eV on average (10% of the gap), while HISS's and r²SCAN's failed it. HSE06's differences within a host missed by 0.14 eV, nearly their own mean size, its only three in oxides were about 0.4 eV too shallow, and no gate oxide or silicon nitride was checked."], "members": [{"member": "(+3/+2)", "note": "+2 is never the stable charge.", "HSE06": 0.89, "DD-r²SCAN": 1.09, "HISS": 1.35, "r²SCAN": 0.27}, {"member": "(+2/+1)", "note": "+2 is never the stable charge. Its own record has further notes.", "HSE06": 0.69, "DD-r²SCAN": 0.96, "HISS": 1.16, "r²SCAN": 0.14}], "agreement": {"margin": 0.03, "all methods": {"on_each_member's_sign": {"disagree": 0}, "on_each_pair's_order": {"disagree": 0}}, "DD-r²SCAN against HSE06": {"on_each_member's_sign": {"disagree": 0}, "on_each_pair's_order": {"disagree": 0}, "mean_difference": 0.235, "mean_absolute_difference_as_percent_of_the_mean_size": 29.7, "mean_absolute_difference_in_changes_between_members_as_percent_of_their_mean_size": 35.0}, "HISS against HSE06": {"on_each_member's_sign": {"disagree": 0}, "on_each_pair's_order": {"disagree": 0}, "mean_difference": 0.465, "mean_absolute_difference_as_percent_of_the_mean_size": 58.9, "mean_absolute_difference_in_changes_between_members_as_percent_of_their_mean_size": 5.0}, "r²SCAN against HSE06": {"on_each_member's_sign": {"disagree": 0}, "on_each_pair's_order": {"disagree": 0}, "mean_difference": -0.585, "mean_absolute_difference_as_percent_of_the_mean_size": 74.1, "mean_absolute_difference_in_changes_between_members_as_percent_of_their_mean_size": 35.0}}}, {"quantity": "the mean of the two charges' relaxation energies, in eV", "methods_and_checks": ["DFT, in supercells of 120 to 224 sites, with the screened hybrid HSE06, r²SCAN with 1/ε∞ of exact exchange (DD-r²SCAN), the middle-range hybrid HISS and plain r²SCAN. Each has its own band edges and its own curves, along the line between the two charges' minima. A small v is a vacancy. These missed their lab check: 20 in HSE06, mostly in GaN, were too large by 0.17 eV on average (53% of their mean), as an offset and not a factor, though changes within a host were good to 28%."], "members": [{"member": "(+3/+2)", "note": "+2 is never the stable charge.", "HSE06": 1.02, "DD-r²SCAN": 1.03, "HISS": 1.08, "r²SCAN": 0.93}, {"member": "(+2/+1)", "note": "+2 is never the stable charge. Its own record has further notes. r²SCAN's rests on an extended curve.", "HSE06": 0.98, "HISS": 1.09, "r²SCAN": 0.87}]}, {"quantity": "the classical barrier to capturing an electron, in eV, where the level is in the gap and the curves give one under 2.5", "methods_and_checks": ["DFT, in supercells of 120 to 224 sites, with the screened hybrid HSE06, r²SCAN with 1/ε∞ of exact exchange (DD-r²SCAN), the middle-range hybrid HISS and plain r²SCAN. Each has its own band edges and its own curves, along the line between the two charges' minima. A small v is a vacancy. These missed their lab check: half of 16 in HSE06 were 0.12 to 2.3 eV where the measured activation energy is under 0.09, so a high one doesn't show that the real capture is slow."], "members": [{"member": "(+3/+2)", "note": "+2 is never the stable charge. HSE06's, DD-r²SCAN's, HISS's and r²SCAN's rest on an extended curve."}, {"member": "(+2/+1)", "note": "+2 is never the stable charge. Its own record has further notes. DD-r²SCAN's and HISS's rest on an extended curve."}]}, {"quantity": "the classical barrier to capturing a hole, in eV, where the level is in the gap and the curves give one under 2.5", "methods_and_checks": ["DFT, in supercells of 120 to 224 sites, with the screened hybrid HSE06, r²SCAN with 1/ε∞ of exact exchange (DD-r²SCAN), the middle-range hybrid HISS and plain r²SCAN. Each has its own band edges and its own curves, along the line between the two charges' minima. A small v is a vacancy. These missed their lab check: half of 16 in HSE06 were 0.12 to 2.3 eV where the measured activation energy is under 0.09, so a high one doesn't show that the real capture is slow."], "members": [{"member": "(+3/+2)", "note": "+2 is never the stable charge.", "HSE06": 0.0, "DD-r²SCAN": 0.0, "HISS": 0.02}, {"member": "(+2/+1)", "note": "+2 is never the stable charge. Its own record has further notes.", "HSE06": 0.02, "DD-r²SCAN": 0.0, "HISS": 0.0}]}]}